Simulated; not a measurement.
{"formula": "RbAgHfSeS2", "space_group": "P2_1/m", "property": "orbital make-up of the electronic states", "method": {"name": "r²SCAN+rVV10, with Löwdin's projections of the states", "program": "our DFT code", "known_error": "In our tests on 61 crystals, our DFT code and VASP agreed within 0.05 eV on a centre and 1 point on a share nine times in ten, but another choice of orbitals often changes a share by 10 to 60% of itself, and typically moves a centre by 0.1 eV, or by 0.3 for an early metal's d and 0.7 for a metal's p."}, "notes": ["Our DFT code projects the states on free atoms' orbitals, made orthogonal by Löwdin's method, and our own script averages over energy, so counts and shares are approximate.", "A shell's centre is the mean energy of the middle 80% of its filled states, over all its element's atoms, and its marks are the means around their 10% and 90% points. Its count includes its share of the bonds, so a formally empty shell has one too.", "Energies are from the valence-band top, and states are counted down to −12 eV, or −17 for Rb 4p, Hf 5d, Se 4p and S 3p. A shell may have gaps between its marks, so its centre is a mean and needn't be a level. Weight in a distant band can pull a mark far out, and the centre too.", "The shares of the highest filled and the lowest empty state are means over any states that are degenerate with them. Those within 0.3 eV can differ, since a flatter band nearby can outweigh that state.", "The rest of the states lies in shells that aren't named, such as most elements' outer s, or in no orbital, as between the atoms. Most metals' empty p shells aren't projected on, so their neighbours' counts and shares take in part of that weight.", "These states are calculated without spin–orbit coupling, which would split Hf 5d, Rb 4p and Se 4p.", "The remaining notes are on the crystal's structure and ground state.", "r²SCAN+rVV10 puts Cu's and Ag's filled d levels too high, so such a compound's gap is typically 0.6 to 1.1 eV too narrow, and can close."], "structure": {"cell": {"a": 8.329, "b": 3.878, "c": 9.743, "beta": 110.93}, "sites": [["Rb", "2e", 0.2356, 0.25, 0.2095], ["Ag", "2e", 0.4302, 0.25, 0.8934], ["Hf", "2e", 0.8161, 0.25, 0.3462], ["Se", "2e", 0.3938, 0.25, 0.6192], ["S", "2e", 0.7618, 0.25, 0.0768], ["S", "2e", 0.9691, 0.25, 0.6309]], "relaxed_in": "r²SCAN+rVV10", "starting_structure": "a calculated one from the Open Quantum Materials Database"}, "values": {"filled_shells": {"Rb 4p": {"electrons_per_atom": 6.0, "centre_eV": -10.87, "lower_mark_eV": -11.1, "upper_mark_eV": -10.8}, "Ag 4d": {"electrons_per_atom": 9.8, "centre_eV": -4.01, "lower_mark_eV": -5.1, "upper_mark_eV": -1.8}, "Hf 5d": {"electrons_per_atom": 2.6, "centre_eV": null, "lower_mark_eV": null, "upper_mark_eV": -1.4}, "Se 4p": {"electrons_per_atom": 4.7, "centre_eV": -2.33, "lower_mark_eV": -4.5, "upper_mark_eV": -0.9}, "S 3p": {"electrons_per_atom": 4.8, "centre_eV": -2.75, "lower_mark_eV": -4.8, "upper_mark_eV": -0.8}}, "shares_within_0.3_eV_of_the_valence_band_top_percent": {"S 3p": 67, "Ag 4d": 19, "Hf 5d": 7, "Se 4p": 5, "the rest": 2}, "shares_within_0.3_eV_of_the_conduction_band_bottom_percent": {"Hf 5d": 73, "S 3p": 8, "Se 4p": 3, "Ag 4d": 1, "the rest": 15}, "shares_of_the_highest_filled_state_percent": {"S 3p": 70, "Ag 4d": 17, "Hf 5d": 6, "Se 4p": 6, "the rest": 1}, "shares_of_the_lowest_empty_state_percent": {"Hf 5d": 73, "S 3p": 8, "Se 4p": 2, "Ag 4d": 1, "the rest": 16}}, "ground_state": {"method": "r²SCAN+rVV10", "program": "our DFT code", "energy_above_hull_meV_per_atom": 0, "magnetic_order": "none"}, "notes_on_the_results": {"notes": ["Part of Hf 5d lies far down, among the s bands, which pull its lower mark down to −11.1 eV, and can pull its centre too, which comes out at −3.81 eV, so neither is given as a value.", "The highest energy at which Rb 4p holds most of the states is −10.71 eV, and the next band begins 5.15 eV above that."]}, "run_times": {"this_property": ["Our DFT code, r²SCAN+rVV10 single point with density of states (12 atoms, 84 k-points, 588-point k-mesh for the density of states): 44 s on 16 vCPUs (Intel Xeon)."]}}